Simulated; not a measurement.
{"material": "amorphous SiO₂/largely crystalline HfO₂ with an oxide layer of 50% Rb and 50% Zr", "family": "dipole layers between amorphous silica and largely crystalline hafnia", "design": {"dopant": "Rb", "codopant": "Zr", "share": 50}, "added_cations_1e14_per_cm2": {"Rb": 3.63, "Zr": 3.63}, "method": "Learned potentials made this structure. NEP89 quenched the two films, and PET-MAD relaxed them, and then, with every mass set to 25 u, melted the middle of the stack at 5000 K, held it at 3200 K for 4.5 ps, cooled it to 1400 K in 9 ps and then to 100 K, and relaxed it. r²SCAN at 500 eV (PAW, Γ point, dipole correction) then relaxed it for up to 12 steps, towards 0.12 eV/Å. Atoms tagged 0 stayed where the potentials put them, and those tagged 2 moved as one body. The undoped stacks' and crystalline oxides' values were calculated beforehand in the DFT code, with the same PAW files. A threshold shift is the vacuum step of a blank, which is the same stack with a layer of HfO₂, less this stack's.", "check_against_measurements": "This method missed its check: for six elements, differences between mean shifts were 0.32 V off, where 0.25 was allowed and predicting no change gives 0.44. That supports a large change's direction, and not its size. The other quantities are unchecked. No measured shift was compared for Rb. No measured shift was compared for Zr.", "limits": "There is no silicon channel, gate metal or fixed charge, and the layer was put at the interface by hand. The potentials have no explicit long-range electrostatics. PET-MAD's energies favour large dipoles more than r²SCAN's do, so it probably exaggerates differences between layers. The slab's free faces can set its gap. The melt's height is fixed by an assumed volume for each oxide, which the added thickness mostly repeats.", "note": "This is one small glass. Its step scatters from glass to glass by 0.6 to 1.2 V, depending on the layer, so only the mean of many is a prediction. A state's shares are as the DFT code divides it among the atoms, and another division would give other shares.", "zero_of_the_shifts": "The blank only adds HfO₂ to HfO₂, which should shift nothing, yet its vacuum step lies 0.26 ± 0.05 V from that of the stack with no layer, for an unknown cause. So the zero of these shifts is unsure by about that much, and those from the blank were mostly more negative than the measured ones.", "threshold_shift_of_all_cells_V": {"mean": -1.13, "standard_error": 0.084, "cells": 127, "mean_from_the_stack_with_no_layer": -0.869}, "r2SCAN": {"vacuum_step_hafnia_less_silica_eV": -0.432, "slab_gap_eV": 3.883, "highest_filled_state_shares": {"O": 0.91, "Si": 0.05, "Hf": 0.0, "Rb": 0.04, "Zr": 0.0}, "lowest_empty_state_shares": {"O": 0.42, "Si": 0.0, "Hf": 0.51, "Rb": 0.02, "Zr": 0.05}, "threshold_shift_V": -1.161, "largest_force_left_eV_per_angstrom": 0.041, "dopants": {"Rb": {"effective_coordination_number": 8.18, "oxygen_bond_angstrom": 3.043, "share_of_its_oxygens_on_Si": 0.68, "share_of_its_oxygens_on_Hf": 0.35}, "Zr": {"effective_coordination_number": 4.77, "oxygen_bond_angstrom": 2.037, "share_of_its_oxygens_on_Si": 0.5, "share_of_its_oxygens_on_Hf": 0.5}}, "Si_O_Si_bridges": 42, "oxygens_on_one_Si": 12, "O_O_bonds": 0}, "structure_from_the_learned_potentials": {"cell_angstrom": [10.5, 10.5, 29.0], "elements": "O O O Si O O Si O O Si Si Si O O Si Si O Si O Si O Si Si Si O O Si O Si O O O Si Si O O Si O O Si O O Si O O O O O O O O O O Si O Si Si O O Si O O O O O O O O Si O O O O O O O Hf Hf Hf Hf Hf Hf O Hf O Hf O O O O Hf O Hf O O O Hf O O Hf O O O O O O Hf Hf O O O O Hf Hf O O O O O O O O O O Hf O O O O O Hf Hf Hf Hf O Hf O Hf O O O O O Hf O Rb O Zr Zr O O O O Rb O Zr O Zr Rb O O Rb", "tags": "100100001000001110111101111100100010100001000010111100110001100001110101211222212111111212221122221122111111212121212111212221212211222212121221111111111111111111", "positions_angstrom": [[9.248, 0.532, 10.945], [1.394, 6.51, 7.288], [8.62, 4.161, 5.03], [9.938, 7.421, 10.867], [8.257, 10.079, 8.57], [5.277, 7.773, 5.502], [3.845, 8.242, 6.07], [9.301, 0.424, 6.468], [8.699, 8.432, 10.593], [4.896, 7.31, 8.78], [1.675, 0.043, 8.656], [8.517, 4.153, 8.158], [9.757, 8.275, 7.202], [2.667, 0.768, 7.619], [8.299, 9.97, 10.197], [5.446, 9.521, 11.094], [3.892, 2.033, 9.638], [6.628, 7.547, 6.356], [4.608, 6.02, 9.661], [3.18, 1.159, 10.856], [6.275, 2.835, 9.686], [5.56, 7.515, 13.475], [4.367, 3.67, 6.073], [7.049, 2.826, 13.887], [10.198, 4.747, 15.833], [2.483, 5.86, 11.201], [8.712, 4.666, 11.167], [9.415, 6.063, 11.641], [2.022, 5.938, 5.905], [6.277, 7.185, 7.923], [4.356, 0.166, 11.438], [3.202, 4.806, 5.938], [3.911, 0.792, 6.608], [8.727, 9.536, 7.119], [5.012, 8.509, 9.908], [3.847, 7.892, 7.674], [0.287, 8.555, 13.399], [3.892, 2.138, 5.65], [4.679, 3.568, 7.662], [0.535, 7.675, 8.008], [0.061, 2.708, 6.199], [9.526, 3.399, 11.753], [7.195, 4.681, 5.7], [7.486, 8.92, 6.288], [1.434, 8.998, 8.252], [0.747, 5.16, 5.188], [4.756, 6.477, 12.513], [3.81, 9.864, 5.827], [0.097, 7.037, 9.434], [6.789, 10.281, 10.658], [5.909, 2.694, 15.054], [4.808, 8.004, 14.866], [7.202, 4.192, 7.238], [10.064, 4.243, 5.85], [7.121, 4.689, 11.443], [4.031, 5.732, 11.215], [5.148, 2.332, 8.591], [7.341, 6.294, 5.639], [0.371, 0.977, 8.454], [6.014, 3.528, 11.192], [2.187, 0.069, 10.143], [2.702, 7.331, 5.316], [9.688, 4.899, 7.301], [8.979, 2.593, 8.275], [5.714, 4.137, 5.222], [0.498, 8.15, 11.844], [4.555, 4.176, 11.348], [8.689, 4.832, 9.56], [9.943, 1.676, 7.323], [10.067, 10.054, 13.453], [5.21, 1.019, 7.604], [2.341, 1.956, 11.92], [9.918, 0.844, 23.97], [0.924, 4.099, 17.963], [7.008, 1.731, 19.488], [1.168, 3.238, 21.954], [2.921, 4.655, 22.435], [1.168, 1.992, 23.542], [8.174, 7.237, 23.545], [10.359, 0.557, 18.797], [6.42, 4.656, 22.434], [8.121, 3.253, 19.856], [2.399, 0.521, 16.211], [9.739, 5.281, 17.918], [0.475, 1.949, 14.375], [4.333, 8.18, 19.881], [5.187, 6.599, 18.82], [8.18, 8.486, 21.962], [6.999, 6.972, 14.014], [1.17, 5.765, 22.155], [9.921, 9.901, 22.448], [1.172, 8.487, 21.962], [1.16, 3.317, 19.838], [3.947, 8.665, 17.805], [9.924, 8.533, 23.924], [2.92, 8.535, 23.918], [8.169, 1.99, 23.54], [2.918, 3.288, 23.91], [10.454, 1.459, 16.915], [6.533, 0.092, 18.594], [9.919, 3.286, 23.915], [4.669, 0.517, 22.151], [10.141, 7.238, 18.64], [2.681, 7.056, 19.919], [4.974, 5.644, 16.177], [9.892, 2.121, 19.89], [4.71, 4.794, 19.603], [0.819, 3.101, 16.083], [4.671, 5.769, 22.147], [2.863, 4.351, 20.301], [6.417, 3.286, 23.906], [1.834, 1.565, 19.002], [2.918, 9.903, 22.444], [5.268, 7.544, 16.785], [2.924, 6.092, 23.963], [4.673, 3.586, 18.134], [8.172, 0.513, 22.156], [9.983, 4.632, 20.127], [1.571, 8.963, 14.316], [10.224, 9.734, 20.338], [2.919, 0.847, 23.966], [6.509, 4.504, 20.346], [1.167, 0.515, 22.157], [4.667, 3.243, 21.951], [6.419, 9.904, 22.443], [5.998, 9.494, 20.095], [6.421, 6.093, 23.962], [4.872, 0.725, 17.74], [8.175, 3.238, 21.954], [8.172, 5.766, 22.151], [8.846, 8.411, 17.454], [3.009, 0.14, 18.048], [4.668, 1.993, 23.536], [4.672, 7.239, 23.541], [9.92, 6.091, 23.967], [9.921, 4.653, 22.439], [5.741, 8.829, 12.534], [1.171, 7.238, 23.546], [2.915, 9.662, 20.153], [6.422, 8.535, 23.915], [1.168, 9.497, 18.176], [4.67, 8.491, 21.959], [6.417, 0.846, 23.964], [1.114, 8.295, 19.834], [8.173, 1.652, 13.805], [4.303, 0.363, 14.183], [2.705, 3.611, 15.67], [8.592, 6.001, 14.675], [4.621, 3.754, 16.19], [8.559, 10.265, 18.273], [9.826, 9.208, 16.065], [6.806, 8.701, 17.28], [8.484, 6.542, 16.651], [1.576, 4.315, 13.003], [6.237, 2.559, 12.47], [9.731, 1.484, 12.628], [8.248, 4.11, 18.077], [0.622, 0.065, 15.341], [1.947, 6.896, 15.966], [7.829, 4.234, 14.124], [10.041, 7.262, 14.082], [1.625, 4.116, 9.298]]}, "structure_after_r2SCAN": {"cell_angstrom": [10.5, 10.5, 29.0], "elements": "O O O Si O O Si O O Si Si Si O O Si Si O Si O Si O Si Si Si O O Si O Si O O O Si Si O O Si O O Si O O Si O O O O O O O O O O Si O Si Si O O Si O O O O O O O O Si O O O O O O O Hf Hf Hf Hf Hf Hf O Hf O Hf O O O O Hf O Hf O O O Hf O O Hf O O O O O O Hf Hf O O O O Hf Hf O O O O O O O O O O Hf O O O O O Hf Hf Hf Hf O Hf O Hf O O O O O Hf O Rb O Zr Zr O O O O Rb O Zr O Zr Rb O O Rb", "tags": "100100001000001110111101111100100010100001000010111100110001100001110101211222212111111212221122221122111111212121212111212221212211222212121221111111111111111111", "positions_angstrom": [[9.273, 0.48, 10.896], [1.394, 6.51, 7.288], [8.62, 4.161, 5.03], [9.907, 7.392, 10.839], [8.257, 10.079, 8.57], [5.277, 7.773, 5.502], [3.845, 8.242, 6.07], [9.301, 0.424, 6.468], [8.656, 8.389, 10.571], [4.896, 7.31, 8.78], [1.675, 0.043, 8.656], [8.517, 4.153, 8.158], [9.757, 8.275, 7.202], [2.667, 0.768, 7.619], [8.284, 9.937, 10.189], [5.431, 9.522, 11.087], [3.892, 2.03, 9.625], [6.628, 7.547, 6.356], [4.594, 6.004, 9.623], [3.177, 1.165, 10.846], [6.282, 2.822, 9.672], [5.52, 7.467, 13.416], [4.367, 3.67, 6.073], [6.993, 2.745, 13.854], [10.102, 4.679, 15.707], [2.448, 5.815, 11.135], [8.672, 4.648, 11.153], [9.385, 6.037, 11.625], [2.022, 5.938, 5.905], [6.277, 7.185, 7.923], [4.351, 0.174, 11.427], [3.202, 4.806, 5.938], [3.911, 0.792, 6.608], [8.727, 9.536, 7.119], [4.998, 8.506, 9.904], [3.847, 7.892, 7.674], [0.255, 8.501, 13.348], [3.892, 2.138, 5.65], [4.679, 3.568, 7.662], [0.535, 7.675, 8.008], [0.061, 2.708, 6.199], [9.478, 3.374, 11.726], [7.195, 4.681, 5.7], [7.486, 8.92, 6.288], [1.434, 8.998, 8.252], [0.747, 5.16, 5.188], [4.717, 6.451, 12.439], [3.81, 9.864, 5.827], [0.075, 7.017, 9.412], [6.784, 10.269, 10.657], [5.862, 2.576, 15.015], [4.741, 7.906, 14.795], [7.202, 4.192, 7.238], [10.064, 4.243, 5.85], [7.085, 4.677, 11.427], [3.998, 5.698, 11.158], [5.148, 2.332, 8.591], [7.341, 6.294, 5.639], [0.371, 0.977, 8.454], [5.989, 3.509, 11.172], [2.187, 0.069, 10.139], [2.702, 7.331, 5.316], [9.688, 4.899, 7.301], [8.979, 2.593, 8.275], [5.714, 4.137, 5.222], [0.486, 8.124, 11.787], [4.525, 4.146, 11.3], [8.66, 4.84, 9.553], [9.943, 1.676, 7.323], [10.014, 9.991, 13.39], [5.21, 1.019, 7.604], [2.324, 1.987, 11.874], [9.688, 0.739, 23.834], [0.754, 4.01, 17.855], [6.838, 1.63, 19.325], [0.939, 3.132, 21.818], [2.691, 4.549, 22.299], [0.938, 1.886, 23.406], [7.944, 7.131, 23.409], [10.178, 0.474, 18.676], [6.19, 4.55, 22.298], [7.905, 3.172, 19.712], [2.259, 0.5, 16.139], [9.567, 5.183, 17.809], [0.41, 1.883, 14.284], [4.145, 8.092, 19.759], [5.0, 6.502, 18.723], [7.95, 8.38, 21.826], [6.965, 6.915, 13.906], [0.94, 5.66, 22.019], [9.691, 9.795, 22.312], [0.942, 8.381, 21.826], [0.948, 3.215, 19.721], [3.792, 8.582, 17.682], [9.694, 8.428, 23.788], [2.69, 8.429, 23.782], [7.94, 1.884, 23.404], [2.688, 3.182, 23.774], [10.295, 1.385, 16.791], [6.369, -0.016, 18.451], [9.689, 3.18, 23.779], [4.439, 0.411, 22.015], [10.0, 7.142, 18.506], [2.498, 6.96, 19.792], [4.858, 5.52, 16.084], [9.683, 2.032, 19.753], [4.479, 4.708, 19.516], [0.713, 3.03, 15.996], [4.442, 5.664, 22.011], [2.631, 4.253, 20.183], [6.187, 3.181, 23.77], [1.655, 1.482, 18.9], [2.688, 9.798, 22.308], [5.132, 7.422, 16.718], [2.695, 5.987, 23.827], [4.462, 3.498, 18.056], [7.942, 0.407, 22.02], [9.762, 4.543, 19.989], [1.523, 8.908, 14.278], [10.017, 9.626, 20.188], [2.689, 0.741, 23.83], [6.29, 4.397, 20.211], [0.938, 0.409, 22.021], [4.437, 3.137, 21.815], [6.189, 9.798, 22.307], [5.794, 9.426, 19.97], [6.191, 5.987, 23.826], [4.718, 0.641, 17.586], [7.946, 3.132, 21.818], [7.942, 5.66, 22.015], [8.709, 8.324, 17.337], [2.858, 0.068, 17.959], [4.438, 1.887, 23.4], [4.443, 7.133, 23.405], [9.69, 5.985, 23.831], [9.691, 4.547, 22.303], [5.705, 8.812, 12.518], [0.942, 7.132, 23.41], [2.71, 9.566, 20.028], [6.192, 8.429, 23.779], [1.007, 9.423, 18.037], [4.441, 8.386, 21.823], [6.187, 0.74, 23.828], [0.933, 8.21, 19.701], [8.12, 1.576, 13.748], [4.209, 0.244, 14.196], [2.598, 3.541, 15.593], [8.548, 5.928, 14.576], [4.516, 3.629, 16.116], [8.396, 10.183, 18.113], [9.691, 9.099, 15.942], [6.662, 8.573, 17.193], [8.349, 6.452, 16.528], [1.553, 4.315, 12.983], [6.191, 2.518, 12.426], [9.69, 1.45, 12.585], [8.066, 4.019, 17.924], [0.492, -0.008, 15.288], [1.83, 6.816, 15.929], [7.757, 4.16, 14.062], [10.024, 7.191, 14.006], [1.625, 4.034, 9.297]]}, "run_times": ["melt and quench of 2 cells with the learned potential PET-MAD, 64 runs (162 atoms): 2,123 to 4,220 s each on 4 vCPUs (AMD EPYC, Intel Xeon).", "r²SCAN relaxation, 127 runs (162 atoms): 100 to 1,238 s each on 16 vCPUs (AMD EPYC, Intel Xeon).", "HSE06 single point, 4 runs (162 atoms): 411 to 592 s each on 16 vCPUs (AMD EPYC)."]}